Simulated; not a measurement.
{"material": "amorphous Ta₅₅La₂₅Ti₂₀ oxide", "family": "optical oxide films and glasses", "design": {"base": "Ta", "second": "Ti", "second_percent": 20, "third": "La", "third_percent": 25, "fourth": null, "fourth_percent": 0}, "nominal_atomic_percent": {"La": 7.94, "O": 68.25, "Ta": 17.46, "Ti": 6.35}, "method": "The learned potential PET-MAD-S 1.6 cooled 6 melts of about 102 atoms (starting temperature 4000 to 4500 K) at 88 to 98 K/ps, with its pressure corrected to DFT's, to 45% of their starting temperature, and then to 300 K in a few ps. r²SCAN+rVV10 then relaxed each glass's atoms and volume at 0 K. Springs kept the hot anions from pairing. So fast a quench leaves more disorder than a real glass has, and the composition may really crystallise or unmix. VASP then calculated the cells in r²SCAN+rVV10 at one k-point, without spin. A cell counts as relaxed if no force is over 0.15 eV/Å. A learned potential proposes how the ions follow a strain or a field, and directions in which it slides are pinned. That can leave one cell's modulus a fifth too high. The moduli are Voigt's averages, an upper bound. Neighbours are counted within 1.32 times the cation's usual distance to its three nearest anions, and their means are over the cations. The mean bond length averages each kind of bond's median. The formation energy is from the elements' crystals and molecules, whose runs had their own cutoff and k-meshes, with no correction. The electrons' responses are plain r²SCAN's. The spectrum is of independent electrons on a finer mesh, with the empty bands raised by HSE06's shift. Tauc's line is fitted where α is 30,000 to 200,000 per cm, and no gap is given where it ends well below the cells' lowest transitions. The index is at 633 nm, from ε∞ in a finite field, with that spectrum's dispersion.", "check_against_measurements": {"summary": "Against measurements on dense films and bulk glasses of oxides and oxynitrides, this method's mean error, and its root-mean-square error in a change, were: density 1% low and 5% (45 cases); Young's modulus 18% low and 21% (29 cases); index 1% high and 3% (34 cases); dielectric constant κ 3% low and 37% (76 cases); Tauc gap 13% low and 23% (31 cases, and 1 with no value). Over amorphous materials of all sorts, they were 1% high and 2% for 50 bond lengths, and 1% high and 13% for 53 coordination numbers. No formation energy or thermal conductivity was compared.", "properties": {"density": {"bar": "met", "least_change_taken_as_resolved": "12%"}, "Young's modulus": {"bar": "missed, with an error in a change of 21% (23% among films), against a bar of 11% and 64% for predicting no change", "least_change_taken_as_resolved": "26%"}, "refractive index": {"bar": "missed, with an error in a change of 4.1% among films, against a bar of 3.5% and 19% for predicting no change", "least_change_taken_as_resolved": "7%"}, "dielectric constant κ": {"bar": "missed, with an error in a change of 37% (45% among films), against a bar of 15% and 90% for predicting no change", "least_change_taken_as_resolved": "57%"}, "Tauc gap": {"bar": "missed, with an error in a change of 23%, against a bar of 9% and 39% for predicting no change", "least_change_taken_as_resolved": "26%"}, "mean bond length": {"bar": "missed, with an error in a change of 2.7% among films, against a bar of 2% and 22% for predicting no change", "least_change_taken_as_resolved": "4%"}, "mean coordination number": {"bar": "missed, with an error in a change of 13% (15% among films), against a bar of 10% and 69% for predicting no change", "least_change_taken_as_resolved": "17%"}}}, "density_g_per_cm3": {"mean": 6.888, "standard_error": 0.122, "cells": 6}, "youngs_modulus_gpa": {"mean": 92.552, "standard_error": 6.748, "cells": 6}, "refractive_index": {"mean": 2.124, "standard_error": 0.032, "cells": 4}, "static_dielectric_constant": {"mean": 20.215, "standard_error": 1.358, "cells": 4}, "tauc_gap_ev": {"mean": 4.479, "standard_error": 0.046, "cells": 4}, "mean_coordination": {"mean": 6.262, "standard_error": 0.077, "cells": 6}, "mean_bond_length_angstrom": {"mean": 2.143, "standard_error": 0.009, "cells": 6}, "formation_energy_ev_per_atom": {"mean": -3.292, "standard_error": 0.008, "cells": 6}, "reuss_lower_bound_on_youngs_modulus_gpa": 82.929, "neighbours": {"La": {"O": {"number": 8.02, "median_distance_angstrom": 2.522}}, "O": {"La": {"number": 0.938, "median_distance_angstrom": 2.522}, "Ta": {"number": 1.48, "median_distance_angstrom": 1.976}, "Ti": {"number": 0.496, "median_distance_angstrom": 1.923}}, "Ta": {"O": {"number": 5.794, "median_distance_angstrom": 1.976}}, "Ti": {"O": {"number": 5.333, "median_distance_angstrom": 1.923}}}, "spectrum": {"note": "Near and below the gap it includes the defect states that so fast a quench leaves.", "photon_energy_ev": [3.5, 4.0, 4.5, 5.0, 5.5, 6.0, 6.5, 7.0, 7.5], "epsilon_2": [0.0, 0.0, 0.029, 0.565, 1.835, 3.041, 4.343, 5.178, 5.407]}, "notes_on_the_results": {"remarks": ["HSE06's highest filled and lowest empty levels at Γ, which may be a defect's, lie 4.77, 4.41, 4.35, 4.37 eV apart in the cells. It puts the six levels on each side of the gap 1.18 eV further apart, on average, than r²SCAN does.", "Tauc's line is fitted to the cells' mean r²SCAN spectrum of independent electrons, raised by that much, where α is 30,000 to 200,000 cm⁻¹. α first reaches 10,000 cm⁻¹ at 4.70 eV and 100,000 cm⁻¹ at 5.20 eV.", "The cells' own indices are 2.048, 2.143, 2.200, 2.100, and those cells' mean density is 6.877 g/cm³."]}, "run_times": ["melt and quench on the learned potential PET-MAD-S 1.6 (with VASP's single points, to correct its pressure), 6 runs (100 to 104 atoms): 5,820 to 10,568 s each on 4 vCPUs (AMD EPYC, Intel Xeon).", "r²SCAN+rVV10 relaxation in VASP, 6 runs (100 to 104 atoms): 832 to 3,554 s each on 16 vCPUs (AMD EPYC, Intel Xeon).", "r²SCAN response to a field in VASP, 4 runs (101 to 104 atoms): 2,796 to 4,347 s each on 16 vCPUs (AMD EPYC, Intel Xeon).", "r²SCAN response to a field in VASP (again, by damped steps, as the Born charges had missed their sum rule) (101 atoms): 3,078 s on 16 vCPUs (Intel Xeon).", "r²SCAN+rVV10 force constants in VASP, 4 runs (101 to 104 atoms): 1,143 to 2,572 s each on 16 vCPUs (AMD EPYC, Intel Xeon).", "r²SCAN+rVV10 elastic constants in VASP, 6 runs (100 to 104 atoms): 1,655 to 3,079 s each on 16 vCPUs (AMD EPYC).", "HSE06 levels in VASP, 4 runs (101 to 104 atoms): 238 to 587 s each on 16 vCPUs (AMD EPYC, Intel Xeon).", "r²SCAN optical spectrum in VASP, 4 runs (101 to 104 atoms): 1,203 to 1,486 s each on 16 vCPUs (AMD EPYC, Intel Xeon)."]}